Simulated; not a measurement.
{"formula": "YPdPt4", "space_group": "P-6m2", "property": "orbital make-up of the electronic states", "method": {"name": "r²SCAN, with Löwdin's projections of the states", "program": "our DFT code", "known_error": "In our tests on 61 crystals, our DFT code and VASP agreed within 0.05 eV on a centre and 1 point on a share nine times in ten, but another choice of orbitals often changes a share by 10 to 60% of itself, and typically moves a centre by 0.1 eV, or by 0.3 for an early metal's d and 0.7 for a metal's p."}, "notes": ["Our DFT code projects the states on free atoms' orbitals, made orthogonal by Löwdin's method, and our own script averages over energy, so counts and shares are approximate.", "A shell's centre is the mean energy of the middle 80% of its filled states, over all its element's atoms, and its marks are the means around their 10% and 90% points. Its count includes its share of the bonds, so a formally empty shell has one too.", "Energies are from the Fermi level, and states are counted down to −12 eV, or −17 for Y 4d. A shell may have gaps between its marks, so its centre is a mean and needn't be a level. Weight in a distant band can pull a mark far out, and the centre too.", "Densities of states are of both spins, and are converged to about 5%, except beside narrow peaks and in dips. Those at the Fermi level are averaged over about 0.1 eV, so beside a steep edge they take in its tail.", "The rest of the states lies in shells that aren't named, such as most elements' outer s, or in no orbital, as between the atoms. Most metals' empty p shells aren't projected on, so their neighbours' counts and shares take in part of that weight.", "The d shell of Y is wide enough to take in part of the neighbours' states, so its weight in the filled states and at the Fermi level can be too high.", "These states are calculated without spin–orbit coupling, which would split Pt 5d."], "structure": {"cell": {"a": 5.293, "c": 4.44}, "sites": [["Y", "1a", 0, 0, 0], ["Pd", "1c", "1/3", "2/3", 0], ["Pt", "1e", "2/3", "1/3", 0], ["Pt", "3k", 0.4996, 0.5004, 0.5]], "relaxed_in": "r²SCAN", "starting_structure": "a guess, made by putting other elements into another crystal's structure, and relaxing or resizing it with learned potentials"}, "values": {"filled_shells": {"Y 4d": {"electrons_per_atom": 1.8, "centre_eV": -3.21, "lower_mark_eV": -5.9, "upper_mark_eV": -0.9}, "Pd 4d": {"electrons_per_atom": 9.3, "centre_eV": -3.07, "lower_mark_eV": -5.4, "upper_mark_eV": -1.3}, "Pt 5d": {"electrons_per_atom": 8.9, "centre_eV": -3.48, "lower_mark_eV": -5.9, "upper_mark_eV": -1.1}}, "states_at_the_fermi_level_per_eV_per_atom": 0.67, "mean_states_per_eV_per_atom_in_ranges_from_the_fermi_level": {"−1.5 to 0 eV": 0.88, "−0.3 to 0 eV": 0.66, "0 to 0.3 eV": 0.78, "0 to 1.5 eV": 0.47}, "shares_at_the_fermi_level_percent": {"Pt 5d": 69, "Pd 4d": 12, "Y 4d": 6, "the rest": 14}, "states_at_the_fermi_level_per_eV_per_atom_of_its_element": {"Y 4d": 0.22, "Pd 4d": 0.46, "Pt 5d": 0.69}}, "ground_state": {"method": "r²SCAN", "program": "our DFT code", "energy_above_hull_meV_per_atom": 40, "magnetic_order": "none"}, "notes_on_the_results": {"notes": ["Within 1.5 eV of the Fermi level the density of states, per eV and atom and averaged over about 0.1 eV, is highest (1.92) at the lower end of that range. Within 1.5 eV of the Fermi level it is lowest (0.31) at +1.25 eV.", "The remaining notes are on the crystal's structure and ground state.", "The crystal lies 40 meV per atom above another structure of this formula, one from OQMD in space group F-43m."]}, "run_times": {"this_property": ["Our DFT code, r²SCAN single point with density of states (6 atoms, 8×8×8 k-mesh, 2,940-point k-mesh for the density of states): 72 s on 4 vCPUs (Intel Xeon)."]}}